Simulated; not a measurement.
{"formula": "NbSe2S", "space_group": "P2_1/m", "property": "optical response and colour of a metal", "method": {"name": "r²SCAN+rVV10", "program": "dft", "known_error": "In our tests on 21 metals, its reflectance near 633 nm missed the measured one by 4 percentage points in the median, but by 19 to 28 in copper, TiN and AuAl₂, and in an earlier test by 38 in VN."}, "notes": ["The spectrum is that of independent particles, without local fields or spin–orbit coupling. The free electrons' damping isn't calculated, but taken as 0.1 eV. The transitions between bands are smeared by 0.1 eV, and their lifetimes, which would smooth peaks and dips, are left out.", "Local fields would change ε most for light polarised perpendicular to its layers.", "The lowest plasmon is taken as the first energy at which ε₁ rises through zero with an ε₂ under 2, or under 5 if that zero is sharp. The strongest peak of energy loss can lie far higher. Over 8 eV ε₁ often grazes zero, so the plasmon can be many eV wide, and another zero could have counted. Its energy hasn't been tested against measurement."], "values": {"unscreened_plasma_energy_of_free_electrons_eV": 4.82, "least_unscreened_plasma_energy_over_polarisations_eV": 1.65, "polarisation_of_plasmon_and_onset": "in the direction in which the crystal conducts best", "lowest_plasmon_eV": 20.33, "interband_onset_eV": null, "reflectance_percent": {"450 nm": 32, "550 nm": 40, "633 nm": 42, "650 nm": 42}, "permittivity_at_633_nm": {"ε1": 3.7, "ε2": 6.1}, "dip_in_reflectance": {"wavelength_nm": 470, "reflectance_percent": 31}, "interband_ε2": {"0.5 eV": 23, "0.75 eV": 11, "1 eV": 7.8, "1.25 eV": 4.9, "1.5 eV": 4.0, "2 eV": 5.7, "3 eV": 7.1, "5 eV": 11}, "colour_CIELAB": {"L*": 69, "a*": 1, "b*": 9, "C*": 9}, "sunlight_absorbed_by_an_opaque_piece_percent": 56, "daylight_through_a_10_nm_film_percent": 47, "width_of_hyperbolic_range_eV": 0.98, "absorption_of_a_small_sphere_in_water_um2_per_um3": {"400 to 700 nm": 12, "700 to 1350 nm": 4.9}, "mean_interband_ε2_from_800_to_2500_nm": 8.8}, "structure": {"cell": {"a": 5.168, "b": 3.43, "c": 9.28, "beta": 98.08}, "sites": [["Nb", "2e", 0.2116, 0.25, 0.3468], ["Se", "2e", 0.0735, 0.25, 0.8259], ["Se", "2e", 0.5913, 0.25, 0.8269], ["S", "2e", 0.7379, 0.25, 0.4521]], "relaxed_in": "r²SCAN+rVV10", "starting_structure": "a calculated one from the Open Quantum Materials Database"}, "ground_state": {"method": "r²SCAN+rVV10", "program": "dft", "energy_above_hull_meV_per_atom": 21, "magnetic_order": "none"}, "notes_on_the_results": {"notes": ["A reflectance is a flat surface's at normal incidence, and the colour is that of its mirror reflection in daylight. They and ε are means over polarisations. The film is free-standing, and the sunlight is AM1.5G. The sphere is far smaller than the wavelength, and a value for a range is a mean over photon energy. The dip is the lowest clear local minimum from 390 to 750 nm, and its place is only rough.", "The crystal is so anisotropic that the film is calculated from the whole tensor of ε, and not from its mean. The film's value is the daylight that passes through flat grains which are much wider than the wavelength, averaged over all their orientations, for unpolarised light that falls face on. A single crystal 10 nm thick would pass 39 to 55%, depending on its orientation. A film whose grains are far smaller than its thickness would pass 48%, by Bruggeman's effective medium. We haven't tested either model of the grains against a measured film, and grains of a size between them can give a value outside both.", "The free electrons' plasma energy is 4.82 eV (7.4 along a, 3.6 along b and 1.7 perpendicular to the ab plane). The plasmon is given for light polarised in the direction in which the crystal conducts best. That polarisation's ε₁ first rises through zero at 2.54 eV, but with an ε₂ of 5.3 that is too damped to count as a plasmon. The lowest zero that is sharp, or has little loss, is the plasmon at 20.33 eV.", "Up to 8 eV, the mean ε₂ of the transitions between bands has local peaks of 5.9 at 1.9 eV and 15 at 3.8 eV. For light polarised in the direction in which the crystal conducts best, the ε₂ of the transitions between bands is already over 1 at 0.3 eV, the lowest energy that is looked at, so no onset is given. A clear window, in which it stays under 1 just above the plasmon, is looked for only where the plasmon lies under 5 eV.", "At 633 nm, by axis, ε is −9.2 + 10i along a, 9.7 + 4.9i along b and 11 + 3.4i perpendicular to the ab plane. Depending on the polarisation, the reflectance runs from 30 to 66%, a contrast of 36 points.", "Between 0.5 and 5 eV, a small sphere of it in water absorbs with its most prominent peak at 0.94 eV, where its cross-section for each volume is 11 μm² per μm³ and ε is −3.0 + 3.2i for the polarisation that absorbs most. By 5 eV that cross-section has risen further, to 44. The sphere's plasmon needs ε₁ near −3.5 and a small ε₂.", "From 0.72 eV to 1.70 eV the crystal is hyperbolic: ε₁ is negative for one polarisation and positive for another, and in both larger in size than ε₂. The loss matters least at 1.38 eV, where ε is −26 + 8.9i along a and 8.1 + 2.8i perpendicular to the ab plane. Its lower end is set by the positive ε₁, and just beyond it ε is 3.6 + 3.8i perpendicular to the ab plane. Its upper end is set by the negative ε₁, and just beyond it ε is −11 + 11i along a."]}, "run_times": {"this_property": ["r²SCAN+rVV10 single point with independent-particle optics (8 atoms, 396 k-points, 198-point k-mesh for the optics, 111 bands, k·p interpolation between the k-points): 35 s on 16 vCPUs (AMD EPYC)."]}}